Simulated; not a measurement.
{"formula": "ScIr2Al2", "space_group": "P4/mbm", "property": "magnetic moments under pressure", "method": {"name": "r²SCAN, from cells of slightly less and more volume with the shape and atoms relaxed, at 0 K", "program": "dft", "known_error": "In our tests of r²SCAN on three strongly magnetic metals, the net moment's fall with pressure was within 12% of the measured one in two of them, but three times too small in YFe₂, and in 29 crystals whose d ln m/d ln V was 1 or more, another meta-GGA found no magnetic order in half, and typically differed by a factor of two in the rest."}, "notes": ["The values leave out spin–orbit coupling."], "caution": "Some of these results are doubtful; see the notes after them.", "values": {"log_moment_slope_with_log_volume": 0.69, "hydrostatic_bulk_modulus_GPa": 187}, "structure": {"cell": {"a": 7.351, "c": 2.831}, "sites": [["Sc", "2a", 0, 0, 0], ["Ir", "4h", 0.1709, 0.6709, 0.5], ["Al", "4g", 0.3741, 0.8741, 0]], "relaxed_in": "r²SCAN", "starting_structure": "a calculated one from the Alexandria database"}, "ground_state": {"method": "r²SCAN", "program": "dft", "energy_above_hull_meV_per_atom": 113, "magnetic_order": "ferromagnetic", "kind_of_order_is_decided_in_this_method": false}, "notes_on_the_results": {"notes": ["With 2% less and more volume (steps of 0.02 in ln V), and the shape and atoms relaxed, in the same magnetic order, the pressure changes by +3.91 and −3.58 GPa, which is a bulk modulus of 187 GPa. Each 1% of volume changes a by 0.35% and c by 0.30%.", "The integral of the spin density's size, which is 0.07 μB per atom, changes by −1.26% when squeezed and by +1.48% when stretched, so d ln m/d ln V is 0.69. The net moment changes by −0.001 and +0.002 μB per formula unit.", "Its elastic constants didn't settle whether the structure is mechanically stable, and these results are for it with its symmetry kept.", "The remaining notes are on the crystal's structure and ground state.", "The magnetic order is undecided, since the lowest states are too close to rank with confidence. DFT often gives a metal weak moments that the real one lacks, so this one's may not be real."]}, "run_times": {"this_property": ["r²SCAN relaxation in a fixed cell, 5 runs (10 atoms, 550 k-points, spin-polarised): from 8 s (2 steps) to 25 s (3 steps) on 16 vCPUs, summing to 84 s."]}}